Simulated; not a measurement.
{"series": "Impurities in place of the oxide's cation at interface 1, in a stack of amorphous HfO₂ between W(110) electrodes with 6.2 more O per nm², by the element", "what_changes": "the element", "about": "These values are gathered from the members' own records, and the series may have further members that aren't given here. A pair of members is compared in the methods that have both. The methods disagree on it if two put it in opposite orders, each by more than any stated margin, and it's otherwise too close to tell if one is within that margin. Signs are counted likewise. A percentage is null where the mean size is within the margin. Agreement between methods doesn't show that they're right.", "quantities": [{"quantity": "the formation energy at the electrode's Fermi level, with atoms from their elements, in eV", "methods_and_checks": ["Plane-wave PAW DFT, with waves that fade out about a cutoff of 510 eV and end at 561, a shifted 2×2×1 k-mesh and 0.2 eV of Gaussian smearing, extrapolated to none. The meta-GGA r²SCAN relaxed all the atoms, and so did the screened hybrid HSE06 for a defect that was put over 3.5 Å into the oxide. The other values, with the meta-GGA LAK's and the GGA PBEsol's, are single points on r²SCAN's structures. Each functional's last run had a search for lower electronic states, and a free spin unless a note says otherwise. A hybrid gives the oxide the widest gap of these, and is the least suited to the metal. Against 10 measured barriers for electrons, in stacks with stoichiometric interfaces, HSE06 was 1.34 eV off on average (42% of their size), mostly too low. That failed our check, as it did no better between like cases than predicting no change. Against 8 measured barriers for electrons, in stacks with oxidised interfaces, HSE06 was 0.80 eV off on average (25% of their size), mostly too low. That failed our check, as it did no better between like cases than predicting no change. A defect's shift of the barrier had the measured sign in 9 of 9 cases in HSE06, as a median over sites, though 7 of those medians were under 0.1 eV. No formation energy or size of a shift was checked. The cell is neutral, so any charge on the defect comes from the electrodes, whose Fermi level sets it. Every value is for this cell's 8.8 × 10¹³ defects per cm², with no correction to a lone defect. Inside the oxide that density favours smaller charges, lowers a positive defect's levels and raises a negative one's. No value has vibrations or temperature. The site lies 2.9 Å from the electrode's outer plane at interface 1, where Hf159 had seven O."], "members": [{"member": "Al", "note": "In r²SCAN the bonding also changed over 5 Å from the defect (W66–O97 and W67–O140), which is particular to this model, and the bands' shifts include that dipole.", "HSE06": 1.3, "LAK": 1.07, "r²SCAN": 1.21, "PBEsol": 1.22}, {"member": "La", "note": "In r²SCAN the bonding also changed over 5 Å from the defect (W70–O175), which is particular to this model, and the bands' shifts include that dipole. The barrier's shift is this form's, and not the defect's in general. In r²SCAN another form, in which no atom has left its site, is 0.31 eV higher, and at this cell's density shifts it by +0.21 eV instead of +0.48.", "HSE06": -0.18, "LAK": 0.21, "r²SCAN": -0.17, "PBEsol": -0.54}, {"member": "Si", "note": "In r²SCAN the bonding also changed over 5 Å from the defect (W66–O97, W67–O140 and W69–O124), which is particular to this model, and the bands' shifts include that dipole.", "HSE06": 3.34, "LAK": 3.26, "r²SCAN": 3.28, "PBEsol": 3.02}], "agreement": {"margin": 0.05, "all methods": {"on_each_member's_sign": {"agree": 2, "disagree": 1}, "on_each_pair's_order": {"agree": 3, "disagree": 0}}, "LAK against HSE06": {"on_each_member's_sign": {"agree": 2, "disagree": 1}, "on_each_pair's_order": {"agree": 3, "disagree": 0}, "mean_difference": 0.0267, "mean_absolute_difference_as_percent_of_the_mean_size": 14.5, "mean_absolute_difference_in_changes_between_members_as_percent_of_their_mean_size": 17.6}, "r²SCAN against HSE06": {"on_each_member's_sign": {"agree": 3, "disagree": 0}, "on_each_pair's_order": {"agree": 3, "disagree": 0}, "mean_difference": -0.0467, "mean_absolute_difference_as_percent_of_the_mean_size": 3.3, "mean_absolute_difference_in_changes_between_members_as_percent_of_their_mean_size": 2.8}, "PBEsol against HSE06": {"on_each_member's_sign": {"agree": 3, "disagree": 0}, "on_each_pair's_order": {"agree": 3, "disagree": 0}, "mean_difference": -0.253, "mean_absolute_difference_as_percent_of_the_mean_size": 15.8, "mean_absolute_difference_in_changes_between_members_as_percent_of_their_mean_size": 8.0}}}, {"quantity": "the shift of the electron barrier at the nearer interface, in eV", "methods_and_checks": ["Plane-wave PAW DFT, with waves that fade out about a cutoff of 510 eV and end at 561, a shifted 2×2×1 k-mesh and 0.2 eV of Gaussian smearing, extrapolated to none. The meta-GGA r²SCAN relaxed all the atoms, and so did the screened hybrid HSE06 for a defect that was put over 3.5 Å into the oxide. The other values, with the meta-GGA LAK's and the GGA PBEsol's, are single points on r²SCAN's structures. Each functional's last run had a search for lower electronic states, and a free spin unless a note says otherwise. A hybrid gives the oxide the widest gap of these, and is the least suited to the metal. Against 10 measured barriers for electrons, in stacks with stoichiometric interfaces, HSE06 was 1.34 eV off on average (42% of their size), mostly too low. That failed our check, as it did no better between like cases than predicting no change. Against 8 measured barriers for electrons, in stacks with oxidised interfaces, HSE06 was 0.80 eV off on average (25% of their size), mostly too low. That failed our check, as it did no better between like cases than predicting no change. A defect's shift of the barrier had the measured sign in 9 of 9 cases in HSE06, as a median over sites, though 7 of those medians were under 0.1 eV. No formation energy or size of a shift was checked. The cell is neutral, so any charge on the defect comes from the electrodes, whose Fermi level sets it. Every value is for this cell's 8.8 × 10¹³ defects per cm², with no correction to a lone defect. Inside the oxide that density favours smaller charges, lowers a positive defect's levels and raises a negative one's. No value has vibrations or temperature. The site lies 2.9 Å from the electrode's outer plane at interface 1, where Hf159 had seven O."], "members": [{"member": "Al", "note": "In r²SCAN the bonding also changed over 5 Å from the defect (W66–O97 and W67–O140), which is particular to this model, and the bands' shifts include that dipole.", "HSE06": 0.16, "LAK": 0.15, "r²SCAN": 0.15, "PBEsol": 0.14}, {"member": "La", "note": "In r²SCAN the bonding also changed over 5 Å from the defect (W70–O175), which is particular to this model, and the bands' shifts include that dipole. The barrier's shift is this form's, and not the defect's in general. In r²SCAN another form, in which no atom has left its site, is 0.31 eV higher, and at this cell's density shifts it by +0.21 eV instead of +0.48.", "HSE06": 0.54, "LAK": 0.51, "r²SCAN": 0.48, "PBEsol": 0.43}, {"member": "Si", "note": "In r²SCAN the bonding also changed over 5 Å from the defect (W66–O97, W67–O140 and W69–O124), which is particular to this model, and the bands' shifts include that dipole.", "HSE06": 0.02, "LAK": 0.03, "r²SCAN": 0.02, "PBEsol": 0.03}], "agreement": {"margin": 0.02, "all methods": {"on_each_member's_sign": {"agree": 2, "disagree": 0, "too_close_to_tell": 1}, "on_each_pair's_order": {"agree": 3, "disagree": 0}}, "LAK against HSE06": {"on_each_member's_sign": {"agree": 2, "disagree": 0, "too_close_to_tell": 1}, "on_each_pair's_order": {"agree": 3, "disagree": 0}, "mean_difference": -0.01, "mean_absolute_difference_as_percent_of_the_mean_size": 6.9, "mean_absolute_difference_in_changes_between_members_as_percent_of_their_mean_size": 7.7}, "r²SCAN against HSE06": {"on_each_member's_sign": {"agree": 2, "disagree": 0, "too_close_to_tell": 1}, "on_each_pair's_order": {"agree": 3, "disagree": 0}, "mean_difference": -0.0233, "mean_absolute_difference_as_percent_of_the_mean_size": 9.7, "mean_absolute_difference_in_changes_between_members_as_percent_of_their_mean_size": 11.5}, "PBEsol against HSE06": {"on_each_member's_sign": {"agree": 2, "disagree": 0, "too_close_to_tell": 1}, "on_each_pair's_order": {"agree": 3, "disagree": 0}, "mean_difference": -0.04, "mean_absolute_difference_as_percent_of_the_mean_size": 19.4, "mean_absolute_difference_in_changes_between_members_as_percent_of_their_mean_size": 23.1}}}]}